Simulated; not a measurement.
{"formula": "Ta3BC2", "space_group": "I4/mmm", "property": "Bader charges", "method": {"name": "r²SCAN, with Bader's analysis of the density", "program": "our DFT code", "known_error": "In our tests on over 100 crystals, our DFT code's and VASP's mean charges of an element differed by 0.01 e in the median, and by about 0.3 e at most, in perchlorates, where our DFT code's match a calculation with all the electrons."}, "notes": ["Sites are numbered by element in the order of the structure's list, and are given only where an element's atoms differ by 0.05 e or more.", "A Bader charge is not an oxidation state: in a salt it's usually smaller, and in an alloy it also counts how the atoms share the space.", "Our own script averages the atoms' charges, and gives any maximum of the density on a bond between two like atoms of a non-metal or metalloid to those atoms.", "Electrons between the atoms, as in an electride, count as an atom's unless the density has a maximum there.", "The values leave out spin–orbit coupling."], "structure": {"cell": {"a": 3.18, "c": 13.533}, "sites": [["Ta", "2a", 0, 0, 0], ["Ta", "4e", 0, 0, 0.3324], ["B", "2b", 0, 0, 0.5], ["C", "4e", 0, 0, 0.1677]], "relaxed_in": "r²SCAN", "starting_structure": "a calculated one from the Alexandria database"}, "values": {"mean_charges_e": {"Ta": 1.87, "B": -1.68, "C": -1.97}, "charges_of_unlike_sites_e": {"Ta1": 1.69, "Ta2": 1.96}, "mean_basin_volumes_Å3": {"Ta": 11.1, "B": 11.6, "C": 11.7}}, "ground_state": {"method": "r²SCAN", "program": "our DFT code", "energy_above_hull_meV_per_atom": 54, "magnetic_order": "none"}, "run_times": {"this_property": ["Our DFT code, r²SCAN single point with Bader charges (6 atoms, 1,600 k-points): 15 s on 4 vCPUs (AMD EPYC)."]}}